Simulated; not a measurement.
{"formula": "Ge3O4", "space_group": "P4_2/mbc", "property": "point defect", "of": {"defect": "C on O's site", "site": ["O", "8h", 0.1023, 0.6203, 0]}, "method": {"name": "DD-RSH-CAM supercell at one k-point, with the atoms held where r²SCAN left them after a search in PBEsol, and corrected for its size", "program": "VASP 6.6.1, with our DFT code for the band gap and the permittivities, and pydefect 0.10.1 for the correction", "known_error": "Four deep acceptors' levels were 0.4 to 1.2 eV deeper than measured."}, "notes": ["VASP then ran DD-RSH-CAM on four of the defect's structures and on the perfect cell, with the atoms held. Those are the states that were stable in r²SCAN or might become so, and the hybrid hasn't tested any other charge. The valence-band top is the perfect cell's highest level, moved by r²SCAN's step from its k-point to the true top, and the gap of 3.9 eV is DD-RSH-CAM's by our DFT code. DD-RSH-CAM's share of exact exchange falls from 100% at short range to 21% at long range, which is the inverse of the crystal's electronic permittivity, and is half way between at 0.4 Å.", "Only the nearest neighbours are listed, so longer bonds may be left out.", "In our tests on nine oxides of Zn, Cd or main-group metals, DD-RSH-CAM's gap was always wider than the measured one, by 0.7 eV on average. So this gap may be too wide, and levels may lie nearer one edge or both than is given.", "The remaining notes are on the crystal's structure and ground state.", "The gap in r²SCAN is typically 20 to 30% too narrow, by our tests."], "caution": "Some of these results are doubtful; see the notes after them.", "structure": {"cell": {"a": 8.042, "c": 5.641}, "sites": [["Ge", "4d", 0, 0.5, 0.25], ["Ge", "8h", 0.1479, 0.1674, 0], ["O", "8g", 0.3318, 0.8318, 0.25], ["O", "8h", 0.1023, 0.6203, 0]], "relaxed_in": "r²SCAN", "starting_structure": "a guess, made by putting other elements into another crystal's structure, and relaxing or resizing it with learned potentials"}, "values": {"host_band_gap_eV": 3.87, "stable_charges": [0, -1, -2], "further_charges_may_be_stable": true, "transition_levels": [{"charges": "0/-1", "above_valence_band_eV": 1.38, "below_conduction_band_eV": 2.49}, {"charges": "-1/-2", "above_valence_band_eV": 1.86, "below_conduction_band_eV": 2.01}]}, "ground_state": {"method": "r²SCAN", "program": "our DFT code", "energy_above_hull_meV_per_atom": 100, "magnetic_order": "none"}, "notes_on_the_results": {"notes": ["Charges from 0 to −2 were calculated, in a supercell of 56 atoms whose images lie 9.8 Å apart. There, at one mean-value k-point, away from Γ, VASP relaxed ten defect structures with PBEsol, and then, with r²SCAN, the best at each charge that the defect held. A relaxation stops, often at its first step in the second functional, once it is predicted to gain under 4 meV more in the first or 8 meV in the second, and that gain is counted. One that runs out of steps may have up to 50 meV left. The size correction (after Kumagai and Oba) uses a static permittivity of 12.1 to 15.7 by axis. Of two sites it is on the one that is lowest at a charge of −2, by 1.17 eV in PBEsol. Its other charges were started only there, and on another site its levels may differ.", "As the Fermi level rises through the gap, the defect's charge goes from 0 to −1, then −2. (0/−1) lies 1.38 eV above the valence-band top and 2.49 eV below the conduction-band bottom. (−1/−2) lies 1.86 eV above the valence-band top and 2.01 eV below the conduction-band bottom. No positive state was found to be stable in the gap.", "Counting from the valence-band top, the study from r²SCAN's energies, in HSE06's gap of 3.2 eV, has (0/−1) unsettled at 0.71 eV; (−1/−2) at 1.60 eV. That puts (−1/−2) 1.58 eV below HSE06's conduction-band bottom. That study's energy at a charge of −1 isn't plain r²SCAN's, whose self-interaction tends to spread a carrier. The trapped hole's energy is taken from its orbital, as calculated in the same structure without that carrier.", "At a charge of −2, it has 4 Ge at 1.93 to 2.06 Å, where O had 3 Ge at 1.90 to 2.04 Å. At a charge of −1, with one unpaired electron and 60% of the atoms' spin on one Ge and one C, it has 4 Ge at 1.90 to 2.15 Å, where O had 3 Ge at 1.90 to 2.04 Å. At a charge of 0, it has 4 Ge at 1.99 to 2.05 Å, where O had 3 Ge at 1.90 to 2.04 Å, and lies 0.4 Å off the site.", "At a charge of 0, DD-RSH-CAM leaves a force of 0.8 eV/Å, net of any in the perfect cell, on an atom, so that state might gain up to some tenths of an eV by relaxing. With self-interaction taken out, the study in r²SCAN traps a hole 1.60 eV from the valence-band top, at a charge of −1. Methods can differ by half an eV or more on such a carrier, even on one structure.", "No run was made at a positive charge, since the search stops where PBEsol shows no level of the defect's own for more holes, so such a state isn't ruled out.", "The remaining notes are on the crystal's structure and ground state.", "Learned potentials relaxed some other structures of this formula and put them higher, and DFT didn't calculate them, so one may still be lower."]}, "run_times": {"this_property": ["Our DFT code, r²SCAN DFPT permittivity and Born charges with their ground state (28 atoms, 48 k-points, further k-points of its own for the field's response): 32 s on 16 vCPUs (AMD EPYC).", "Our DFT code, RPA@r²SCAN dielectric matrix at one q-point with its ground state (28 atoms, 2 k-points, 1,522 empty bands, 150 eV screening cutoff): 67 s on 16 vCPUs (AMD EPYC).", "Our DFT code, DD-RSH-CAM single point (28 atoms, 36 k-points): 2.0 min on 16 vCPUs (AMD EPYC).", "Our DFT code, DD-RSH-CAM's screened stand-in single point with band energies (28 atoms, 36 k-points, bands at 1 k-point): 2.4 min on 16 vCPUs (AMD EPYC).", "Our DFT code, r²SCAN single point (28 atoms, 24 k-points): 11 s on 4 vCPUs (AMD EPYC).", "Our DFT code, HSE06 single point with band energies (28 atoms, 36 k-points, bands at 1 k-point): 1.9 min on 16 vCPUs (AMD EPYC).", "Our DFT code, r²SCAN single point with band energies (28 atoms, 54 k-points, bands at 4 k-points): 18 s on 4 vCPUs (AMD EPYC).", "Our DFT code, r²SCAN DFPT Γ-point phonons, permittivity and Born charges with their ground state (28 atoms, 48 k-points, further k-points of its own for the field's response): 1.8 min on 16 vCPUs (AMD EPYC).", "pydefect, finite-size charge corrections, 26 runs: 2 to 4 s each on 4 vCPUs (AMD EPYC), summing to 63 s.", "Its runs, timed or not, include those on the perfect crystal, and the semilocal search for the defect's structures."]}}